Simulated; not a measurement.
{"formula": "Ca3Pt8Sb", "space_group": "R3m", "property": "electric field gradients and quadrupole couplings", "method": {"name": "r²SCAN", "program": "dft", "known_error": "These runs use's own PAW data, which differ from the ground state's."}, "notes": ["The gradients are for atoms at rest. Vzz is the tensor's principal value of largest size. A coupling is the size of eQVzz/h, for the isotope's tabulated quadrupole moment Q (Stone, IAEA, INDC(NDS)-0833, 2021). A site's number counts its element's sites in the structure's order.", "Spin–orbit coupling is left out, which can move the gradients at and beside Pt and Sb. In our tests it moved some heavy elements' by next to nothing, and Bi's in Bi₂Se₃ by over half."], "caution": "Some of these results are doubtful; see the notes after them.", "structure": {"cell": {"a": 5.424, "c": 26.606}, "sites": [["Ca", "3a", 0, 0, 0], ["Ca", "3a", 0, 0, 0.1304], ["Ca", "3a", 0, 0, 0.5151], ["Pt", "3a", 0, 0, 0.3148], ["Pt", "3a", 0, 0, 0.8174], ["Pt", "9b", 0.164, 0.836, 0.4025], ["Pt", "9b", 0.1667, 0.8333, 0.8988], ["Sb", "3a", 0, 0, 0.6516]], "relaxed_in": "r²SCAN", "starting_structure": "a calculated one from the Alexandria database"}, "values": {"sites": {"Ca1": {"Vzz_1e21_V_per_m2": 0.43, "asymmetry": 0.0, "isotope": "43Ca", "quadrupole_coupling_size_MHz": 0.425, "highest_NQR_line_MHz": 0.091}, "Ca2": {"Vzz_1e21_V_per_m2": -0.13, "asymmetry": 0.0, "isotope": "43Ca", "quadrupole_coupling_size_MHz": 0.124, "highest_NQR_line_MHz": 0.027}, "Ca3": {"Vzz_1e21_V_per_m2": 1.4, "asymmetry": 0.0, "isotope": "43Ca", "quadrupole_coupling_size_MHz": 1.38, "highest_NQR_line_MHz": 0.295}, "Pt1": {"Vzz_1e21_V_per_m2": -24.1, "asymmetry": 0.0, "Vzz_axis": "along c"}, "Pt2": {"Vzz_1e21_V_per_m2": -22.0, "asymmetry": 0.0, "Vzz_axis": "along c"}, "Pt3": {"Vzz_1e21_V_per_m2": -23.8, "asymmetry": 0.48, "Vzz_axis": "at 35° to its shortest bond (to Pt)"}, "Pt4": {"Vzz_1e21_V_per_m2": -27.3, "asymmetry": 0.11, "Vzz_axis": "at 33° to its shortest bond (to Pt)"}, "Sb": {"Vzz_1e21_V_per_m2": 1.02, "asymmetry": 0.0, "isotope": "121Sb", "quadrupole_coupling_size_MHz": 13.4, "highest_NQR_line_MHz": 4.01}}}, "ground_state": {"method": "r²SCAN", "program": "dft", "energy_above_hull_meV_per_atom": 57, "magnetic_order": "none"}, "notes_on_the_results": {"notes": ["By Löwdin's projections in the DFT code, Pt1's d orbitals hold 9.05 electrons, and dxy + dx²−y² − (dxz + dyz)/2 − dz² is +0.10, with z along the axis of Vzz; Pt3's d orbitals hold 9.03 electrons, and dxy + dx²−y² − (dxz + dyz)/2 − dz² is +0.13, with z along the axis of Vzz; Pt4's d orbitals hold 9.02 electrons, and dxy + dx²−y² − (dxz + dyz)/2 − dz² is +0.19, with z along the axis of Vzz. These counts move charge from anions to cations, so they compare only between sites with like neighbours, and to about 0.03 electron. A positive imbalance makes Vzz more positive, but uneven p orbitals, which aren't counted, often outweigh it.", "The gradient at Pt1, Pt2, Pt3 and Pt4 is what is left of large parts that cancel.", "At Ca1, Ca2, Ca3 and Sb, a coarser mesh of k-points may change the gradient by up to a quarter, or by 0.04 × 10²¹ V/m² where it is small.", "We haven't compared a gradient at Pt1, Pt2, Pt3 and Pt4 with measurement, so the known error doesn't cover it."]}, "run_times": {"this_property": ["r²SCAN single point with electric field gradients (12 atoms, 864 k-points): 97 s on 4 vCPUs (Intel Xeon).", "r²SCAN single point with electric field gradients on a coarser k-mesh as a check (12 atoms, 500 k-points): 2.6 min on 4 vCPUs (Intel Xeon).", "r²SCAN single point (12 atoms, 500 k-points): 55 s on 4 vCPUs (AMD EPYC).", "Together these used 21 vCPU-minutes."]}}